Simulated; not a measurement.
{"formula": "SrRhSbO6", "space_group": "P312", "property": "phonon spectrum", "method": {"name": "harmonic phonons by finite displacements in r²SCAN", "program": "Our DFT code for the forces and phonopy 4.13 for the interpolation, with our own scripts for the force constants and sums", "known_error": "In our tests of r²SCAN, 11 of 136 crystals with a measured structure had an imaginary mode, and in 7 crystals whose lowest mode was at 20i to 73i cm⁻¹, VASP's lay within 9 cm⁻¹ of it."}, "notes": ["The force constants are from frozen waves at 4 distinct wavevectors, on a superlattice that is at least 10 Å across. The softest waves were calculated again with more k-points.", "The zone's boundary is listed only where a wave doubles the cell.", "The dispersion's lines are in the reciprocal axes of the conventional cell, and run from Γ up to the wave that doubles the primitive cell. A point with * is interpolated, which is least sure for the lowest branches, and can make a real mode imaginary. Without the LO–TO splitting, its longitudinal modes may be too low at ζ = 0, and any interpolated point is less sure.", "A negative frequency is an imaginary one.", "The values leave out spin–orbit coupling.", "The remaining notes are on the crystal's structure and ground state.", "The ground state's two gaps alone don't show whether spin–orbit coupling has inverted the bands.", "The magnetic orders were compared without spin–orbit coupling, which is strong on Rh, and can change which is lowest.", "r²SCAN can choose the wrong magnetic order, or give one to a crystal that really has none."], "caution": "Some of these results are doubtful; see the notes after them.", "structure": {"cell": {"a": 5.234, "c": 5.391}, "sites": [["Sr", "1a", 0, 0, 0], ["Rh", "1d", "1/3", "2/3", 0.5], ["Sb", "1f", "2/3", "1/3", 0.5], ["O", "6l", 0.0049, 0.3805, 0.2962]], "relaxed_in": "r²SCAN", "starting_structure": "a calculated one from the Alexandria database"}, "values": {"has_imaginary_modes": true, "most_imaginary_frequency_cm-1": -48, "most_imaginary_at": "M", "highest_frequency_cm-1": 680, "optical_frequencies_at_gamma_cm-1": [122, 122, 135, 160, 205, 205, 254, 254, 269, 269, 302, 302, 378, 378, 520, 520, 527, 527, 551, 616, 630, 649, 649, 654], "frequencies_at_zone_boundary_cm-1": {"M": [-48, 65, 94, 101, 110, 132, 178, 193, 203, 213, 236, 251, 279, 314, 333, 412, 417, 489, 525, 533, 555, 556, 585, 622, 642, 645, 658], "L": [40, 52, 79, 104, 124, 140, 174, 193, 200, 211, 231, 243, 277, 317, 338, 413, 431, 493, 525, 539, 543, 569, 598, 602, 640, 644, 657], "A": [62, 62, 94, 106, 106, 144, 162, 192, 192, 229, 262, 275, 275, 305, 305, 393, 393, 514, 514, 535, 535, 554, 604, 637, 644, 644, 680]}, "dispersion_cm-1": {"(ζ, 0, 0)": {"ζ = 0": [0, 0, 0, 122, 122, 135, 160, 205, 205, 254, 254, 269, 269, 302, 302, 378, 378, 520, 520, 527, 527, 551, 616, 630, 649, 649, 654], "ζ = 1/4*": [16, 61, 102, 105, 121, 125, 140, 202, 204, 224, 246, 263, 277, 309, 322, 392, 397, 507, 522, 534, 541, 546, 601, 631, 644, 647, 656], "ζ = 1/2": [-48, 65, 94, 101, 110, 132, 178, 193, 203, 213, 236, 251, 279, 314, 333, 412, 417, 489, 525, 533, 555, 556, 585, 622, 642, 645, 658]}, "(ζ, ζ, 0)": {"ζ = 0": [0, 0, 0, 122, 122, 135, 160, 205, 205, 254, 254, 269, 269, 302, 302, 378, 378, 520, 520, 527, 527, 551, 616, 630, 649, 649, 654], "ζ = 1/3*": [60, 73, 92, 96, 105, 135, 177, 186, 197, 238, 243, 248, 281, 291, 339, 411, 431, 493, 496, 544, 547, 562, 579, 620, 647, 650, 657], "ζ = 1/2": [-48, 65, 94, 101, 110, 132, 178, 193, 203, 213, 236, 251, 279, 314, 333, 412, 417, 489, 525, 533, 555, 556, 585, 622, 642, 645, 658]}, "(0, 0, ζ)": {"ζ = 0": [0, 0, 0, 122, 122, 135, 160, 205, 205, 254, 254, 269, 269, 302, 302, 378, 378, 520, 520, 527, 527, 551, 616, 630, 649, 649, 654], "ζ = 1/4*": [38, 43, 65, 113, 117, 140, 161, 194, 203, 239, 261, 270, 274, 302, 305, 385, 386, 516, 517, 530, 533, 552, 608, 634, 646, 646, 668], "ζ = 1/2": [62, 62, 94, 106, 106, 144, 162, 192, 192, 229, 262, 275, 275, 305, 305, 393, 393, 514, 514, 535, 535, 554, 604, 637, 644, 644, 680]}}, "density_of_states": {"bin_width_cm-1": 40, "percent_of_modes": [2, 5, 10, 6, 7, 9, 8, 5, 3, 2, 5, 0, 6, 12, 3, 6, 10], "percent_imaginary": 0.3}, "mean_frequency_cm-1": null, "zero_point_energy_meV_per_atom": null, "vibrational_entropy_J_per_K_mol_atoms": null, "isochoric_heat_capacity_J_per_K_mol_atoms": null}, "ground_state": {"method": "r²SCAN", "program": "our DFT code", "energy_above_hull_meV_per_atom": 82, "magnetic_order": "antiferromagnetic"}, "notes_on_the_results": {"notes": ["With so small a gap the electrons are smeared by 0.15 eV, as a metal's are, which can put some of them across it.", "The band gap in r²SCAN is too small for Born charges, so the LO–TO splitting is left out near Γ, and the top of each band of modes may be too low. So may the highest frequency, and any gap between the bands may be too wide or not be real.", "There are imaginary modes at 1 of the 4 wavevectors that were calculated. The lowest calculated mode is 48i cm⁻¹ at M. It has 48% of its kinetic energy on Sb, 33% on O and 18% on Rh. So the crystal would distort at 0 K, unless zero-point motion prevents it. Heat can make such a structure stable, which harmonic phonons can't show.", "The sums over the modes don't count as values, since they need every mode to be real. With every imaginary mode, which is 0.3% of all, taken as a real one of the same size, the sums over the zone give a mean frequency of 347 cm⁻¹, a zero-point energy of 64.6 meV per atom, and at 298 K an entropy of 21.4 and a heat capacity of 19.2 J/(K·mol of atoms). The lowest gap in the spectrum runs from 348 to 378 cm⁻¹.", "The forces are those of its calculated antiferromagnetic order at 0 K.", "The remaining notes are on the crystal's structure and ground state.", "Without a U, the gap in r²SCAN of a compound with moments on an open d shell can be several times too narrow."]}, "run_times": {"this_property": ["Our DFT code, r²SCAN single point, 63 runs (spin-polarised): from 22 s (18 atoms, 324 k-points) to 4.1 min (36 atoms, 384 k-points) on 16 vCPUs, summing to 1.8 h.", "phonopy, phonon spectrum and thermal properties from given force constants (9 atoms): 1 s on 4 vCPUs (Intel Xeon).", "phonopy, phonon density of states from given force constants (9 atoms): 1 s on 4 vCPUs (Intel Xeon).", "phonopy, phonon dispersion from given force constants (9 atoms): 1 s on 4 vCPUs (Intel Xeon).", "Together these used 29 vCPU-hours."]}}